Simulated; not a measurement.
{"step": "CHCHCHCHCHO* + O* → CHCHCHCHCO* + OH*", "face": "Rh(111)", "about": "Part of a network of reactions for the thermal atomic layer deposition of Rh on itself. The slab was cut from the crystal at rev-vdW-DF2's lattice (a = 3.811 Å), and is 6.6 Å thick, with its lowest 50% of atoms held. In rev-vdW-DF2's tests of this slab with Cl, CO and an adatom, a finer k-mesh than the energies' moved an energy of adsorption by up to 0.01 eV (0.6%), a wider cell (where the site was the same) by 0.04 eV (2.1%), and more held layers by 0.06 eV (3.0%), where the percentages are of those energies' mean size. The clean slab has no moment in rev-vdW-DF2, but r²SCAN+rVV10 has a magnetic state that is 3 meV an atom lower, which isn't used.", "method": "Plane-wave PAW DFT in our DFT code. rev-vdW-DF2 made the structures and vibrations, from starts that learned potentials proposed, and r²SCAN+rVV10, optB88-vdW and RPBE are single points on those structures. optB88-vdW is close kin to rev-vdW-DF2, so their agreement shows little, and RPBE has no dispersion, so it binds large fragments too weakly. A star marks what is adsorbed. Each fragment is alone in its cell on a clean face, where a film that grows is crowded and rough. Energies are electronic, with no zero-point energy unless they say so. The slab is Rh64, with its lowest 32 atoms held, in a cell of 1.01 nm² by 22.5 Å, with a dipole correction. Its k-mesh is 2×2 shifted for structures and 3×3 shifted for energies, which are extrapolated from a Gaussian smearing of 0.2 eV. Each energy had a search for lower electronic states. rev-vdW-DF2's also tested for a magnet, and the other methods have spin only where it found one. Wavenumbers are with the slab held still, so by the reduced mass the stretch of a bond to one of its atoms is too low, by up to about half where that atom is much the lighter. Reactants and products are each at their lowest found, and apart, from runs that aren't among those timed here. Atoms count as bonded within 1.22 times the sum of their covalent radii plus 0.1 Å, and hollows of different stacking aren't told apart.", "search": "The learned potential PET-MAD began 18 scans and 40 guesses with the bonds half made, and refined the lowest, which it also tried at 24 other places. Another learned potential climbed from 32 copies of the lowest tops. DFT tried 3 of the lowest paths, and a lower one may exist. Moves between sites and conformers are taken to be faster than the step. One calculator jumped between all these structures, which is the likely cause of any warning on its trajectory's energy.", "known_errors": ["Against 15 barriers of small molecules on Ru, Rh, Ir and NiAl, derived from measurements (three are those of functionals that match molecular beams, one of them RPBE), the mean absolute error was 0.41 eV (46% of the mean size) in rev-vdW-DF2, 0.50 (55%) in r²SCAN+rVV10, 0.35 (39%) in optB88-vdW and 0.16 (18%) in RPBE. On average rev-vdW-DF2 put the 7 from the gas 0.56 eV (77%) too low, the 5 splittings on the surface 0.29 eV (31%) too low and the 3 recombinations 0.28 eV (22%) too high. In rev-vdW-DF2, 29 differences between them of over 0.2 eV (0.87 on average) were 58% off, and 86% had the right sign. So rev-vdW-DF2 missed our pass mark (0.2 eV and 25%, with differences under 50% off and 85% right in sign). RPBE met it. Trends between faces are barely tested. No measured case had a halogen, a precursor or a large ligand, or was on Mo or a silicide.", "A random 162 steps were searched again on PET-MAD alone, about three times as hard and from another seed. In rev-vdW-DF2 its top was over 0.1 eV lower (about 14% of a typical barrier) in 24, and that much higher in 11. Only 10 of the lower ones were converged saddles that lead to the products, and those were at most 0.5 eV lower.", "As a test of the program alone, VASP made r²SCAN+rVV10 single points on the same structures for 1099 steps of smaller fragments without spin. Its barriers differed from our DFT code's by a mean 0.004 eV (0.6% of their mean size), and by at most 0.03."], "outcome": "The top is a saddle that was converged on DFT's forces, with a negative curvature along its mode. DFT relaxations from its two sides gave the structures before and after it. Those could stop at 0.05 eV/Å, so either may be a shelf and no true minimum.", "top_above_the_reactants_eV": {"r²SCAN+rVV10": 1.8, "optB88-vdW": 1.77, "RPBE": 1.75}, "reaction_energy_eV": {"rev-vdW-DF2": -0.15, "r²SCAN+rVV10": -0.18, "optB88-vdW": -0.1, "RPBE": -0.16, "range": "0.08 eV, 54% of their mean size (0.08 eV without RPBE)", "signs": "agree"}, "rates": {"about": "By transition-state theory, at kT/h over the highest in free energy of the top and the two sides, with no tunnelling, diffusion or count of equivalent paths. Where two fragments meet, a constant is per site, and is to be multiplied by both coverages. The adsorbate's atoms vibrate harmonically on a rigid slab, with imaginary modes and those under 50 cm⁻¹ raised to that, which understates the entropy of what is loosely bound.", "°C": [200, 300, 400], "forward": {"rev-vdW-DF2_zero_point_change_to_the_top_eV": -0.21, "rev-vdW-DF2_prefactor_over_the_top_at_300_°C_per_s": "2.0e+13", "log10_rate_constant_per_s": {"rev-vdW-DF2": [-2.7, 0.2, 2.2], "r²SCAN+rVV10": [-3.8, -0.7, 1.5], "optB88-vdW": [-3.5, -0.5, 1.7], "RPBE": [-3.2, -0.3, 1.8], "range": [1.1, 0.9, 0.7], "range_without_RPBE": [1.1, 0.9, 0.7]}}, "backward": {"rev-vdW-DF2_zero_point_change_to_the_top_eV": -0.17, "rev-vdW-DF2_prefactor_over_the_top_at_300_°C_per_s": "8.6e+12", "log10_rate_constant_per_s": {"rev-vdW-DF2": [-5.0, -1.8, 0.4], "r²SCAN+rVV10": [-6.4, -3.0, -0.6], "optB88-vdW": [-5.2, -2.0, 0.2], "RPBE": [-5.7, -2.4, -0.1], "range": [1.4, 1.2, 1.0], "range_without_RPBE": [1.4, 1.2, 1.0]}}}, "in_rev-vdW-DF2": {"apart": {"CHCHCHCHCHO*": "C to 2 Rh; C to 1 Rh (×4); O to 2 Rh", "O*": "O to 3 Rh", "CHCHCHCHCO*": "C to 2 Rh; C to 1 Rh (×3); C to 3 Rh; O to 1 Rh", "OH*": "O to 3 Rh"}, "along_the_path": {"before": {"eV_against_the_top_on_the_structures_mesh": -1.43, "parting_C9–H10_Å": 1.1, "forming_H10–O12_Å": 2.43, "bonded": "C to 3 Rh; C to 1 Rh (×4); O to 1 Rh; O to 3 Rh"}, "top": {"eV_against_the_top_on_the_structures_mesh": 0.0, "parting_C9–H10_Å": 1.52, "forming_H10–O12_Å": 1.21, "bonded": "C to 3 Rh; C to 1 Rh (×4); O to 1 Rh; O to 3 Rh"}, "after": {"eV_against_the_top_on_the_structures_mesh": -1.1, "parting_C9–H10_Å": 2.85, "forming_H10–O12_Å": 0.98, "bonded": "C to 3 Rh (×2); C to 1 Rh (×3); O to 1 Rh; O to 2 Rh"}}, "at_the_top": {"bonds_to_the_slab_Å": {"C1–Rh(s)": [2.0, 2.17, 2.45], "C3–Rh(s)": [2.19], "C5–Rh(s)": [2.21], "C7–Rh(s)": [2.13], "C9–Rh(s)": [2.21], "O11–Rh(s)": [2.11], "O12–Rh(s)": [2.11, 2.13, 2.14]}, "own_bonds_Å": {"C1–C3": 1.43, "C3–C5": 1.46, "C5–C7": 1.44, "C7–C9": 1.47, "C9–O11": 1.29, "H10–O12": 1.21}, "bader_charge_e": -1.21, "bader_charges_e": {"C1": -0.26, "C3": -0.06, "C5": -0.07, "C7": -0.09, "C9": 0.51, "O11": -1.02, "O12": -0.89}, "work_function_eV": {"clean": 5.43, "with_it": 4.9}, "d_band_centre_of_the_bonded_atoms_when_clean_eV": -1.77, "largest_move_of_a_slab_atom_Å": 0.13, "wavenumbers_cm-1": "1623i 115 152 198 255 271 282 294 306 329 379 413 426 483 494 600 681 715 816 834 892 928 954 1059 1084 1150 1189 1198 1219 1312 1359 1384 2781 2996 3008 3029", "structure_Å": "C1 0.00 0.00 1.60; H2 0.82 -0.57 2.10; C3 -0.32 1.26 2.20; H4 0.40 1.70 2.90; C5 -1.63 1.89 2.15; H6 -1.66 2.95 2.45; C7 -2.90 1.22 2.12; H8 -2.99 0.16 2.37; C9 -4.13 2.02 1.96; H10 -5.47 1.30 2.02; O11 -4.07 3.31 2.07; O12 -6.41 0.77 1.48; Rh(s) -1.02 -0.83 0.09; Rh(s) 1.68 -0.82 0.02; Rh(s) 0.36 1.55 0.13; Rh(s) -2.36 1.55 0.09; Rh(s) -5.05 1.54 0.02; Rh(s) -3.74 3.92 0.07; Rh(s) -6.39 -0.83 0.07; Rh(s) -7.75 1.57 0.06"}}, "run_times": ["a search for a fragment's poses with the learned potential PET-MAD (75 atoms): 434 s on 16 vCPUs (AMD EPYC).", "a search for a step's saddles with the learned potential PET-MAD (76 atoms): 1,861 s on 16 vCPUs (AMD EPYC).", "rev-vdW-DF2 search for a saddle and its ends in our DFT code, with the learned potential PET-MAD choosing the steps (76 atoms): 979 s on 16 vCPUs (AMD EPYC).", "rev-vdW-DF2 relaxation of a slab in our DFT code (64 atoms): 27 s on 16 vCPUs (AMD EPYC).", "rev-vdW-DF2 single point on a slab in our DFT code, with a search for lower electronic states, 3 runs (64 to 76 atoms): 21 to 254 s each on 16 vCPUs (AMD EPYC).", "r²SCAN+rVV10 single point on a slab in our DFT code, with a search for lower electronic states, 2 runs (64 to 76 atoms): 103 to 157 s each on 16 vCPUs (AMD EPYC).", "optB88-vdW single point on a slab in our DFT code, with a search for lower electronic states, 2 runs (64 to 76 atoms): 43 to 56 s each on 16 vCPUs (AMD EPYC).", "RPBE single point on a slab in our DFT code, with a search for lower electronic states, 2 runs (64 to 76 atoms): 26 to 54 s each on 16 vCPUs (AMD EPYC).", "searches for saddles and their ends with a learned potential, and not DFT (76 atoms): 20 s on one shared H100.", "rev-vdW-DF2 force constants of an adsorbate by finite differences in our DFT code, 2 runs (76 atoms): 479 to 565 s each on 16 vCPUs (AMD EPYC)."]}